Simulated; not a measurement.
{"formula": "LuCoGe", "space_group": "Pnma", "property": "magnetic ground state among collinear orders", "method": {"name": "r²SCAN", "program": "dft", "known_error": "On metals of V to Ni other than oxides and halides in our tests, it told rightly whether a magnet has a net moment or is an antiferromagnet in 82 of 96, made strong magnets' net moments 14% too large on average, and gave moments to 13 of 22 that have no magnetic order. Its competing phases and elements may have used any of our builds. Put on one zero, their energies agreed within 0.13 meV per atom in nine of ten, but about one magnetic run in fifty ended in another state."}, "notes": ["The moments are spins alone, and a site's is that within a sphere whose radius is about 0.4 of its atom's shortest bond.", "Plain r²SCAN's moments in the antiferromagnetic metals that we tested were about right where the measured ones are large, but 1 to 2 μB too high where those are about 2 μB or less. Plain r²SCAN also gives moments, small or large, to many metals that have no magnetic order."], "caution": "Some of these results are doubtful; see the notes after them.", "values": {"magnetic_order": "antiferromagnetic", "kind_of_order_is_decided_in_this_method": true, "net_moment_μB_per_formula_unit": 0.0, "site_moments_μB": {"Co": [1.12, -1.12]}, "list_of_orders": [{"order": "the ground state's order (spins opposed in half of the Co–Co pairs at 3.07 Å, all at 4.26 Å, half at 4.28 Å, all at 5.54 Å and none at 7.05 Å)", "energy_meV_per_magnetic_atom": -48}, {"order": "spins opposed in half of the Co–Co pairs at 3.07 Å, all at 4.26 Å, half at 4.28 Å, none at 5.54 Å and all at 7.05 Å", "energy_meV_per_magnetic_atom": -45}, {"order": "spins opposed in half of the Co–Co pairs at 3.07 Å, half at 4.26 Å, half at 4.28 Å, half at 5.54 Å and none at 7.05 Å", "energy_meV_per_magnetic_atom": -43}, {"order": "spins opposed in half of the Co–Co pairs at 3.07 Å, half at 4.26 Å, half at 4.28 Å, half at 5.54 Å and all at 7.05 Å", "energy_meV_per_magnetic_atom": -43}, {"order": "spins opposed in all of the Co–Co pairs at 3.07 Å, none at 4.26 Å, all at 4.28 Å, none at 5.54 Å and none at 7.05 Å (0.8 μB on Co)", "energy_meV_per_magnetic_atom": -10.1}, {"order": "parallel spins (0.4 μB on Co)", "energy_meV_per_magnetic_atom": 0}]}, "structure": {"cell": {"a": 6.752, "b": 4.162, "c": 7.116}, "sites": [["Lu", "4c", 0.0108, 0.25, 0.2018], ["Co", "4c", 0.344, 0.25, 0.9377], ["Ge", "4c", 0.2078, 0.25, 0.6038]], "relaxed_in": "r²SCAN", "starting_structure": "a calculated one from the Materials Project"}, "ground_state": {"method": "r²SCAN", "program": "dft", "energy_above_hull_meV_per_atom": 0}, "notes_on_the_results": {"notes": ["By their coarse meshes of k-points, the list's energies can be several meV off.", "Learned potentials relaxed some other structures of this formula and put them higher, and DFT didn't calculate them, so one may still be lower.", "Spins are opposed in half of the Co–Co pairs at 3.09 Å and in all at 4.16 Å. The spins form alternating (210) layers, 2.6 Å apart.", "This is the lowest state found from 15 collinear starts. The list's distances and energies, per Co, are from rougher runs with fewer k-points, on the structure relaxed from parallel spins. With the two compared states relaxed and with the full k-points, this state lies 58 meV per Co below parallel spins. The list leaves out further states, from −43 up.", "In its magnetic order, a distortion strains the crystal by up to 0.4% and shifts atoms by up to 0.01 Å, which is averaged out in the structure that is given."]}}